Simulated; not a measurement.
{"formula": "LiB13C2", "space_group": "Imma", "property": "electric field gradients and quadrupole couplings", "method": {"name": "r²SCAN", "program": "dft", "known_error": "In our tests on 74 crystals, 83 quadrupole couplings of various elements lay typically 10% from the measured ones, and within 25% four times in five, though small ones can be far off."}, "notes": ["The gradients are for atoms at rest. Vzz is the tensor's principal value of largest size. A coupling is the size of eQVzz/h, for the isotope's tabulated quadrupole moment Q (Stone, IAEA, INDC(NDS)-0833, 2021). A site's number counts its element's sites in the structure's order.", "The remaining notes are on the crystal's structure and ground state.", "The gap in r²SCAN is typically 20 to 30% too narrow, by our tests."], "values": {"sites": {"Li": {"Vzz_1e21_V_per_m2": -0.114, "asymmetry": 0.29, "isotope": "7Li", "quadrupole_coupling_size_MHz": 0.11, "highest_NQR_line_MHz": 0.056}, "B1": {"Vzz_1e21_V_per_m2": -5.8, "asymmetry": 0.09, "Vzz_axis": "along b (towards a neighbouring C)", "isotope": "11B", "quadrupole_coupling_size_MHz": 5.7, "highest_NQR_line_MHz": 2.85}, "B2": {"Vzz_1e21_V_per_m2": 0.54, "asymmetry": 0.4, "Vzz_axis": "along b", "isotope": "11B", "quadrupole_coupling_size_MHz": 0.531, "highest_NQR_line_MHz": 0.273}, "B3": {"Vzz_1e21_V_per_m2": -0.95, "asymmetry": 0.1, "Vzz_axis": "along b (towards a neighbouring B)", "isotope": "11B", "quadrupole_coupling_size_MHz": 0.932, "highest_NQR_line_MHz": 0.467}, "B4": {"Vzz_1e21_V_per_m2": -0.76, "asymmetry": 0.65, "Vzz_axis": "towards a neighbouring B", "isotope": "11B", "quadrupole_coupling_size_MHz": 0.742, "highest_NQR_line_MHz": 0.396}, "B5": {"Vzz_1e21_V_per_m2": 0.61, "asymmetry": 0.24, "Vzz_axis": "at 80° to its shortest bond (to C)", "isotope": "11B", "quadrupole_coupling_size_MHz": 0.602, "highest_NQR_line_MHz": 0.304}, "C": {"Vzz_1e21_V_per_m2": -1.66, "asymmetry": 0.18}}}, "structure": {"cell": {"a": 5.664, "b": 10.81, "c": 8.028}, "sites": [["Li", "4e", 0, 0.25, 0.1962], ["B", "4e", 0, 0.25, 0.8641], ["B", "8h", 0, 0.0738, 0.6772], ["B", "8h", 0, 0.1667, 0.4878], ["B", "16j", 0.1604, 0.0689, 0.3408], ["B", "16j", 0.2469, 0.0717, 0.9485], ["C", "8h", 0, 0.1193, 0.8704]], "relaxed_in": "r²SCAN", "starting_structure": "a calculated one from the Materials Project"}, "ground_state": {"method": "r²SCAN", "program": "dft", "energy_above_hull_meV_per_atom": 0, "magnetic_order": "none"}, "notes_on_the_results": {"notes": ["By Löwdin's projections, B1's p orbital along the axis of Vzz holds 0.92 electrons, and the two across it 0.41 each on average; B3's p orbital along the axis of Vzz holds 0.92 electrons, and the two across it 0.75 each on average; B4's p orbital along the axis of Vzz holds 0.91 electrons, and the two across it 0.77 each on average. These counts move charge from anions to cations, so they compare only between sites with like neighbours, and to about 0.03 electron. In our tests such counts followed large changes of a gradient, but not always those of about 10%."]}, "run_times": {"this_property": ["r²SCAN single point with electric field gradients (32 atoms, 192 k-points): 4 s on 16 vCPUs (AMD EPYC).", "r²SCAN single point (32 atoms, 192 k-points): 7 s on 16 vCPUs (AMD EPYC).", "Together these used 2.9 vCPU-minutes."]}}